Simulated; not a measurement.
{"formula": "Li2CaCdSb2", "space_group": "Pmc2_1", "property": "Bader charges", "method": {"name": "r²SCAN, with Bader's analysis of the density", "program": "our DFT code", "known_error": "In our tests on over 100 crystals, our DFT code's and VASP's mean charges of an element differed by 0.01 e in the median, and by about 0.3 e at most, in perchlorates, where our DFT code's match a calculation with all the electrons."}, "notes": ["Sites are numbered by element in the order of the structure's list, and are given only where an element's atoms differ by 0.05 e or more.", "A Bader charge is not an oxidation state: in a salt it's usually smaller, and in an alloy it also counts how the atoms share the space.", "Our own script averages the atoms' charges, and gives any maximum of the density on a bond between two like atoms of a non-metal or metalloid to those atoms.", "The values leave out spin–orbit coupling.", "The remaining notes are on the crystal's structure and ground state.", "With spin–orbit coupling a gap in r²SCAN is usually too narrow, so it needn't be nearer the real one than the gap without."], "caution": "The crystal's structure or ground state is in some doubt; see the notes after the results.", "values": {"mean_charges_e": {"Li": 0.88, "Ca": 1.4, "Cd": 0.06, "Sb": -1.62}, "charges_of_unlike_sites_e": {"Sb1": -1.53, "Sb2": -1.7}, "mean_basin_volumes_Å3": {"Li": 4.4, "Ca": 15.2, "Cd": 25.1, "Sb": 49.6}}, "structure": {"cell": {"a": 4.541, "b": 8.485, "c": 7.688}, "sites": [["Li", "2a", 0, 0.1781, 0], ["Li", "2b", 0.5, 0.0757, 0.3239], ["Ca", "2a", 0, 0.4308, 0.3947], ["Cd", "2b", 0.5, 0.3026, 0.7316], ["Sb", "2a", 0, 0.1276, 0.626], ["Sb", "2b", 0.5, 0.3648, 0.1099]], "relaxed_in": "r²SCAN", "starting_structure": "a calculated one, made by putting other elements into a structure from the Materials Project or the Crystallography Open Database and relaxing it with the learned potential PET-OMat"}, "ground_state": {"method": "r²SCAN", "program": "our DFT code", "energy_above_hull_meV_per_atom": 23, "magnetic_order": "none"}, "notes_on_the_results": {"notes": ["The remaining notes are on the crystal's structure and ground state.", "Without spin–orbit coupling, a narrow gap in r²SCAN of a compound of Sb, Te, Hg or Tl can be too wide as well as too narrow."]}, "run_times": {"this_property": ["Our DFT code, r²SCAN single point with Bader charges (12 atoms, 144 k-points): 47 s on 4 vCPUs (Intel Xeon)."]}}